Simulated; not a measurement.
{"formula": "CaAg2SiSe4", "space_group": "I222", "property": "point defect", "of": {"defect": "interstitial H"}, "method": {"name": "r²SCAN+rVV10 supercell at one k-point, searched from several starting structures in PBEsol, corrected for its size, and set against HSE06's band edges", "program": "VASP 6.6.1, with our DFT code for the band edges and the permittivity, and pydefect 0.10.1 for the correction", "known_error": "Hydrogen's levels were 0.07 eV from measured ones on average in eight semiconductors; formation energies were 0.5 eV off for Schottky and Frenkel pairs, nearly all in halides, and a like calculation of neutral oxygen vacancies was 0.8 eV off."}, "notes": ["Charges from +1 to −1 were calculated, in a supercell of 48 atoms whose images lie 10.4 Å apart. There, at one mean-value k-point, away from Γ, VASP relaxed eleven defect structures with PBEsol, and then, with r²SCAN+rVV10, the best at each charge that the defect held. A relaxation stops, often at its first step in the second functional, once it is predicted to gain under 4 meV more in the first or 8 meV in the second, and that gain is counted. One that runs out of steps may have up to 50 meV left. The size correction (after Kumagai and Oba) uses a static permittivity of 11.0 to 18.7 by axis.", "H₂ is taken as no richer than at 1000 K and 1 bar, and all else is at 0 K.", "Only its likeliest places were calculated, so a lower one may have been missed. Only the nearest neighbours are listed, so longer bonds may be left out.", "The remaining notes are on the crystal's structure and ground state.", "r²SCAN+rVV10 puts Cu's and Ag's filled d levels too high, so such a compound's gap is typically 0.6 to 1.1 eV too narrow, and can close."], "caution": "Some of these results are doubtful; see the notes after them.", "structure": {"cell": {"a": 7.099, "b": 7.331, "c": 7.322}, "sites": [["Ag", "4g", 0, 0.2983, 0], ["Ca", "2b", 0.5, 0, 0], ["Si", "2c", 0, 0, 0.5], ["Se", "8k", 0.1851, 0.1773, 0.318]], "relaxed_in": "r²SCAN+rVV10", "starting_structure": "a calculated one, made by putting other elements into a structure from the Materials Project or the Crystallography Open Database and relaxing it with the learned potential PET-OMat"}, "values": {"host_band_gap_eV": 0.8, "stable_charges": [0, -1], "transition_levels": [{"charges": "0/-1", "above_valence_band_eV": 0.02, "below_conduction_band_eV": 0.78, "kind": "shallow acceptor"}], "formation_energy_with_fermi_level_at_valence_band_top_eV": {"0": 1.07, "-1": 1.09}, "formation_energy_with_fermi_level_in_mid_gap_eV": 0.68, "growth_for_these_energies": {"favours_the_defect": "most", "chemical_potentials_from_elements_at_0_K_eV": {"H": -0.71}, "in_equilibrium_with": ["H₂ gas at 1000 K and 1 bar"]}}, "ground_state": {"method": "r²SCAN+rVV10", "program": "our DFT code", "energy_above_hull_meV_per_atom": 42, "magnetic_order": "none"}, "notes_on_the_results": {"notes": ["Aligned by the mean electrostatic potential, HSE06's valence-band top lies 0.30 eV below r²SCAN+rVV10's, and its conduction-band bottom 0.18 eV above r²SCAN+rVV10's, whose gap is 0.32 eV with the supercell's settings. Unless it is said below, a deep level stays put while those edges move, so its depth changes by that edge's shift.", "The level (0/−1) is shallow: no deeper state of its hole was found by a search that began in PBEsol, and a hydrogen-like model with a calculated band mass of 0.32 free-electron masses binds it by roughly 0.02 eV.", "At a charge of −1, it has 2 Ag at 1.88 Å and 1 Ca at 2.55 Å, and 2 Ca atoms have moved 0.9 Å towards it.", "These further numbers aren't settled. A state at a charge of 0 isn't counted, since some of the charge is in a band. If it is counted, then by r²SCAN+rVV10's own states, at +1, 0 and −1, (0/−1) lies 0.84 eV inside the valence band. A carrier in a wide orbital is counted from its band edge there, and moves with it from r²SCAN to HSE06. The energy of so spread a hole depends on the cell. At its one k-point, the perfect crystal's highest filled level lies 0.74 eV below the valence-band top.", "With the Fermi level at the valence-band top, the formation energy is 1.94 eV at a charge of +1. By these runs that charge is never stable, and in a larger cell the defect may not keep it."]}, "run_times": {"this_property": ["Our DFT code, r²SCAN single point, 2 runs (8 atoms): 9 s (4×4×4 k-mesh) and 13 s (192 k-points) on 4 vCPUs (AMD EPYC).", "Our DFT code, r²SCAN single point with band energies, 2 runs (8 atoms, 108 k-points): 13 s (bands at 8 k-points) and 32 s (bands at 102 k-points) on 4 vCPUs (AMD EPYC).", "Our DFT code, HSE06 single point, 2 runs (8 atoms, 96 k-points): 8.1 to 8.9 min each on 16 vCPUs.", "Our DFT code, r²SCAN single point with band energies (8 atoms, 108 k-points, bands at 4 k-points): 13 s on 4 vCPUs (AMD EPYC).", "Our DFT code, r²SCAN DFPT Γ-point phonons, permittivity and Born charges with their ground state (8 atoms, 108 k-points, 500-point k-mesh for the density and further k-points of its own for the field's response): 3.3 min on 4 vCPUs (AMD EPYC 9R45).", "pydefect, finite-size charge corrections, 11 runs: 2 to 3 s each on 4 vCPUs (AMD EPYC), summing to 27 s.", "Its runs, timed or not, include those on the perfect crystal, and any on an element, but not those behind its hull of competing phases."]}}